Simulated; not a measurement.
{"formula": "CaNi2O3(O2)", "space_group": "Pmmn", "property": "band gap and magnetic moments under pressure", "method": {"name": "r²SCAN+U (U = 2.4 eV on Ni), from cells of slightly less and more volume with the shape and atoms relaxed, at 0 K", "program": "dft", "known_error": "In our tests of r²SCAN on nine mostly stiff crystals without moments, the gap's dE/d ln V was on average 1.0 eV from the measured one and its dE/dP 7 meV per GPa, though a soft crystal's error per GPa can be many times that, and those tests say nothing of a magnet's slopes."}, "notes": ["The remaining notes are on the crystal's structure and ground state.", "In our tests on oxides, the gap in r²SCAN with a U missed measured ones by 0.5 eV on average, and was about as often too wide as too narrow.", "r²SCAN+U can choose the wrong magnetic order, or give one to a crystal that really has none.", "With a U, an order of the d orbitals can distort a crystal far more than it really does."], "structure": {"origin_choice": 2, "cell": {"a": 3.633, "b": 10.411, "c": 5.434}, "sites": [["Ca", "2a", 0.25, 0.25, 0.0583], ["Ni", "4e", 0.25, 0.6002, 0.5134], ["O", "2b", 0.25, 0.75, 0.6811], ["O", "4e", 0.25, 0.068, 0.3955], ["O", "4e", 0.25, 0.6792, 0.1881]], "relaxed_in": "r²SCAN+U (U = 2.4 eV on Ni)", "starting_structure": "a calculated one from the Alexandria database"}, "values": {"gap_slope_with_pressure_meV_per_GPa": 40.5, "gap_slope_with_log_volume_eV": -3.82, "least_direct_gap_slope_with_log_volume_eV": -3.82, "log_moment_slope_with_log_volume": 0.85, "hydrostatic_bulk_modulus_GPa": 94.4}, "ground_state": {"method": "r²SCAN+U", "program": "dft", "energy_above_hull_meV_per_atom": 124, "band_gap_eV": 0.41, "magnetic_order": "antiferromagnetic"}, "notes_on_the_results": {"notes": ["With 2% less and more volume (steps of 0.02 in ln V), and the shape and atoms relaxed, in the same magnetic order, the pressure changes by +1.97 and −1.81 GPa, which is a bulk modulus of 94.4 GPa. Each 1% of volume changes a by 0.12%, b by 0.35% and c by 0.53%.", "The r²SCAN+U gap changes by +76 meV when squeezed and by −77 meV when stretched, so dE/d ln V is −3.82 eV and dE/dP is 40.5 meV per GPa.", "The gap stays direct, so the least direct gap has nearly the same slope.", "The integral of the spin density's size, which is 0.32 μB per atom, changes by −1.61% when squeezed and by +1.77% when stretched, so d ln m/d ln V is 0.85.", "The remaining notes are on the crystal's structure and ground state.", "The crystal's relaxation began in space group Cmcm with 16 atoms in the primitive cell, and didn't keep that symmetry."]}, "run_times": {"this_property": ["r²SCAN+U relaxation in a fixed cell, 7 runs (32 atoms, 96 k-points, spin-polarised): from 19 s (1 step) to 86 s (4 steps) on 16 vCPUs, summing to 6.3 min.", "r²SCAN+U single point with band energies, 3 runs (32 atoms, 96 k-points, bands at 34 k-points, spin-polarised): 25 to 36 s each on 16 vCPUs (AMD EPYC), summing to 87 s.", "Together these used 2.1 vCPU-hours."]}}